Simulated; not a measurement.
{"formula": "Ti2Cr3Si", "space_group": "P6_3/mmc", "property": "electric field gradients and quadrupole couplings", "method": {"name": "r²SCAN", "program": "dft", "known_error": "In our tests on 74 crystals, 83 quadrupole couplings of various elements lay typically 10% from the measured ones, and within 25% four times in five, though small ones can be far off."}, "notes": ["The gradients are for atoms at rest. Vzz is the tensor's principal value of largest size. A coupling is the size of eQVzz/h, for the isotope's tabulated quadrupole moment Q (Stone, IAEA, INDC(NDS)-0833, 2021).", "The remaining notes are on the crystal's structure and ground state.", "r²SCAN puts the magnetic metals Cr, Fe and Co too low in energy beside many of their compounds, so one that has been made can seem unstable, most of all where that element is among its competing phases."], "caution": "Some of these results are doubtful; see the notes after them.", "structure": {"cell": {"a": 4.772, "c": 8.036}, "sites": [["Ti", "4f", "1/3", "2/3", 0.0626], ["Cr", "6h", 0.827, 0.654, 0.25], ["Si", "2a", 0, 0, 0]], "relaxed_in": "r²SCAN", "starting_structure": "a calculated one from the Materials Project"}, "values": {"sites": {"Ti": {"Vzz_1e21_V_per_m2": -1.5, "asymmetry": 0.0, "Vzz_axis": "along c (towards a neighbouring Ti)", "isotope": "49Ti", "quadrupole_coupling_size_MHz": 8.97, "highest_NQR_line_MHz": 1.92}, "Cr": {"Vzz_1e21_V_per_m2": -2.76, "asymmetry": 0.99, "isotope": "53Cr", "quadrupole_coupling_size_MHz": 10.0, "highest_NQR_line_MHz": 5.77}, "Si": {"Vzz_1e21_V_per_m2": -2.92, "asymmetry": 0.0}}}, "ground_state": {"method": "r²SCAN", "program": "dft", "energy_above_hull_meV_per_atom": 140, "magnetic_order": "none"}, "notes_on_the_results": {"notes": ["At Cr and Si, a coarser mesh of k-points may change the gradient by up to a quarter, or by 0.04 × 10²¹ V/m² where it is small.", "Where the asymmetry is near 1, Vzz's sign and axis say little."]}, "run_times": {"this_property": ["r²SCAN single point with electric field gradients (12 atoms, 1,352 k-points): 7 s on 16 vCPUs (AMD EPYC).", "r²SCAN single point with electric field gradients (12 atoms, 726 k-points): 16 s on 4 vCPUs (AMD EPYC).", "Together these used 2.9 vCPU-minutes."]}}